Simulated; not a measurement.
{"formula": "SrAuGa4", "space_group": "Cmcm", "property": "plasma frequency and Fermi velocity", "method": {"name": "r²SCAN", "program": "The DFT code and BoltzTraP2 26.3.1", "known_error": "In our tests on 28 metals, its plasma frequencies missed the measured ones by 13% in the median and were mostly too high, most of all in the magnets Fe and FeSn, at 1.7 and 2.6 times the measured."}, "notes": ["BoltzTraP2 interpolated the bands from 2746 irreducible k-points. The sums over the Fermi surface are at 300 K, without spin–orbit coupling. The plasma frequency is Drude's, unscreened. All electrons are taken to have one mean free path λ, which isn't calculated. Correlations that make electrons heavier are left out."], "structure": {"cell": {"a": 4.443, "b": 15.958, "c": 6.882}, "sites": [["Sr", "4c", 0, 0.3743, 0.25], ["Au", "4c", 0, 0.7208, 0.25], ["Ga", "4a", 0, 0, 0], ["Ga", "4c", 0, 0.561, 0.25], ["Ga", "8f", 0, 0.1739, 0.0544]], "relaxed_in": "r²SCAN", "starting_structure": "a calculated one from the Alexandria database"}, "values": {"plasma_frequency_eV": 4.94, "rms_fermi_velocity_1e5_m_per_s": 9.07, "resistivity_times_mean_free_path_1e-16_ohm_m2": 19.0, "lowest_plasma_frequency_eV": 4.37, "highest_plasma_frequency_eV": 5.46, "resistivity_times_mean_free_path_along_best_axis_1e-16_ohm_m2": 16.2, "resistivity_times_mean_free_path_along_worst_axis_1e-16_ohm_m2": 23.4}, "ground_state": {"method": "r²SCAN", "program": "dft", "energy_above_hull_meV_per_atom": 112, "magnetic_order": "none"}, "notes_on_the_results": {"notes": ["The plasma frequency is 5.46 eV along a, 4.94 along c and 4.37 along b, with a root mean square of 4.94. On their own k-mesh, these sums have 0.23 states per eV and atom at the Fermi level.", "The resistivity times λ is 16.2 × 10⁻¹⁶ Ω m² along a, 18.8 along c and 23.4 along b, with a harmonic mean of 19.0."]}, "run_times": {"this_property": ["r²SCAN single point with band energies, 10 runs (12 atoms, 200 k-points): from 13 s (bands at 80 k-points) to 1.7 min (bands at 1,373 k-points) on 16 vCPUs, summing to 6.3 min.", "BoltzTraP2, band interpolation and Boltzmann transport, 5 runs (12 atoms): from 9 s (6 bands, 80 irreducible k-points) to 55 s (7 bands, 2,746 irreducible k-points) on 4 vCPUs (Intel Xeon), summing to 1.7 min.", "Together these used 1.8 vCPU-hours."]}}